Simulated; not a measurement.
{"formula": "La3IrPt2", "space_group": "C2/m", "property": "orbital make-up of the electronic states", "method": {"name": "r²SCAN, with Löwdin's projections of the states", "program": "our DFT code", "known_error": "In our tests on 61 crystals, our DFT code and VASP agreed within 0.05 eV on a centre and 1 point on a share nine times in ten, but another choice of orbitals often changes a share by 10 to 60% of itself, and typically moves a centre by 0.1 eV, or by 0.3 for an early metal's d and 0.7 for a metal's p."}, "notes": ["Our DFT code projects the states on free atoms' orbitals, made orthogonal by Löwdin's method, and our own script averages over energy, so counts and shares are approximate.", "A shell's centre is the mean energy of the middle 80% of its filled states, over all its element's atoms, and its marks are the means around their 10% and 90% points. Its count includes its share of the bonds, so a formally empty shell has one too.", "Energies are from the Fermi level, and states are counted down to −12 eV, or −17 for La 5d. A shell may have gaps between its marks, so its centre is a mean and needn't be a level. Weight in a distant band can pull a mark far out, and the centre too.", "Densities of states are of both spins, and are converged to about 5%, except beside narrow peaks and in dips. Those at the Fermi level are averaged over about 0.1 eV, so beside a steep edge they take in its tail.", "The rest of the states lies in shells that aren't named, such as most elements' outer s, or in no orbital, as between the atoms. Most metals' empty p shells aren't projected on, so their neighbours' counts and shares take in part of that weight.", "The d shell of La is wide enough to take in part of the neighbours' states, so its weight in the filled states and at the Fermi level can be too high.", "The f shell of La is empty in the free atom, so its count is mixed in from other states, and its weight in the filled states and at the Fermi level depends much on the projection.", "These states are calculated without spin–orbit coupling, which would split Ir 5d and Pt 5d."], "structure": {"cell": {"a": 13.927, "b": 4.59, "c": 9.815, "beta": 90.95}, "sites": [["La", "4i", 0.0286, 0, 0.3088], ["La", "4i", 0.3112, 0, 0.3621], ["La", "4i", 0.3663, 0, 0.971], ["Ir", "2a", 0, 0, 0], ["Ir", "2d", 0, 0.5, 0.5], ["Pt", "4i", 0.1659, 0, 0.8339], ["Pt", "4i", 0.3312, 0, 0.666]], "relaxed_in": "r²SCAN", "starting_structure": "a calculated one from the Alexandria database"}, "values": {"filled_shells": {"La 5d": {"electrons_per_atom": 2.1, "centre_eV": -2.69, "lower_mark_eV": -4.5, "upper_mark_eV": -0.3}, "La 4f": {"electrons_per_atom": 0.2, "centre_eV": -2.53, "lower_mark_eV": -4.0, "upper_mark_eV": -0.4}, "Ir 5d": {"electrons_per_atom": 8.0, "centre_eV": -2.46, "lower_mark_eV": -3.8, "upper_mark_eV": -1.6}, "Pt 5d": {"electrons_per_atom": 8.9, "centre_eV": -3.61, "lower_mark_eV": -4.4, "upper_mark_eV": -2.4}}, "states_at_the_fermi_level_per_eV_per_atom": 0.55, "mean_states_per_eV_per_atom_in_ranges_from_the_fermi_level": {"−1.5 to 0 eV": 0.39, "−0.3 to 0 eV": 0.6, "0 to 0.3 eV": 0.54, "0 to 1.5 eV": 0.89}, "shares_at_the_fermi_level_percent": {"La 5d": 60, "La 4f": 5, "Pt 5d": 5, "Ir 5d": 4, "the rest": 25}, "states_at_the_fermi_level_per_eV_per_atom_of_its_element": {"La 5d": 0.67, "La 4f": 0.06, "Ir 5d": 0.14, "Pt 5d": 0.079}}, "ground_state": {"method": "r²SCAN", "program": "our DFT code", "energy_above_hull_meV_per_atom": 11, "magnetic_order": "none"}, "notes_on_the_results": {"notes": ["Within 1.5 eV of the Fermi level the density of states, per eV and atom and averaged over about 0.1 eV, is highest (1.35) at +1.30 eV. Within 1.5 eV of the Fermi level it is lowest (0.19) at −0.75 eV."]}, "run_times": {"this_property": ["Our DFT code, r²SCAN single point with density of states (12 atoms, 256 k-points, 1,575-point k-mesh for the density of states): 83 s on 16 vCPUs (AMD EPYC)."]}}